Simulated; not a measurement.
{"formula": "Am3Si6N11", "space_group": "P4bm", "property": "relaxed structure and formation energy", "method": {"name": "r²SCAN", "program": "dft", "known_error": "On compounds of Pa to Cm in our tests, with or without rVV10, it missed over 50 measured formation enthalpies by 0.07 to 0.08 eV per atom and 147 volumes by 2.2% on average."}, "notes": ["DFT took every step of the relaxation. No distortion of lower symmetry was looked for, except any that an order of spins or orbitals brings, so the crystal may be unstable against one.", "The values with spin–orbit coupling rest on a further run, with no atom moved and the spins started along c. All the others leave it out. With Pa to Cm we haven't tested the coupling's effect on the formation energy against measurement, and it can differ much between functionals and between programs.", "The hull is built from a list of measured and predicted phases of these elements, in the same method. Most of those were relaxed by a learned potential and then loosely by DFT, which in a few left the potential's cell as it was.", "In our tests the cohesive energies of Th to Cm missed by up to 1 eV per atom.", "The density takes Am's mass number as 243.", "A label such as Am1 counts that element's sites, in the structure's order.", "Our list of phases has no other structure of this formula, so none was compared.", "Nearly all the compounds of Am from which the hull is built are copies of like elements' compounds, so a missing competing phase is likelier than usual.", "A partly filled 5f shell has several states in r²SCAN, and a calculation can end in one that is up to 0.1 eV per atom above the lowest, with another gap and another ranking of the magnetic orders. In our tests against measurement, r²SCAN bound trivalent americium too weakly, by about 0.8 eV for each Am atom, and tetravalent by 0.4. So it can make americium divalent where it really isn't.", "The moments on americium are the spins alone, without the orbital moment. In trivalent americium, the usual kind, the orbital moment cancels the spin, so americium may really have no moment.", "Americium has no stable isotope, so this crystal is radioactive.", "Its two gaps alone don't show whether spin–orbit coupling has inverted the bands.", "With spin–orbit coupling a gap in r²SCAN is usually too narrow, unless the bands are inverted, so it needn't be nearer the real one than the gap without.", "r²SCAN can choose the wrong magnetic order, or give one to a crystal that really has none."], "values": {"formation_energy_eV_per_atom": -1.342, "energy_above_hull_meV_per_atom": 0, "cohesive_energy_eV_per_atom": 5.72, "band_gap_eV": 0.41, "gap_is_direct": true, "least_direct_gap_eV": 0.41, "density_g_per_cm3": 7.13, "volume_Å3_per_atom": 12.25, "magnetic_order": "ferromagnetic", "kind_of_order_is_decided_in_this_method": true, "net_moment_μB_per_formula_unit": 18.0, "formation_energy_with_spin_orbit_eV_per_atom": -1.361, "band_gap_with_spin_orbit_eV": 0.13, "dimensions_of_bonding": 3, "is_polar": true, "nearest_neighbours_Å": {"Si–N": 1.68, "Am–N": 2.41}, "neighbours": {"Am1": "8 N (4 at 2.56 and 4 at 2.60 Å)", "Am2": "8 N at 2.41 to 2.86 Å and 1 Si at 2.88 Å", "Si1": "4 N (1 at 1.68, 2 at 1.73 and 1 at 1.76 Å) and 1 Am at 2.88 Å [SiN₄ tetrahedron, angles 104 to 115°]", "Si2": "4 N at 1.71 to 1.76 Å [SiN₄ tetrahedron, angles 101 to 115°]", "N1": "2 Si at 1.68 Å (171° apart) and 2 Am at 2.58 Å", "N2": "3 Si at 1.76 Å and 1 Am at 2.76 Å", "N3": "2 Si at 1.72 and 1.73 Å (119° apart) and 3 Am (1 at 2.60, 1 at 2.68 and 1 at 2.86 Å)", "N4": "2 Si at 1.71 and 1.74 Å (133° apart) and 2 Am at 2.41 and 2.56 Å"}, "shortest_distances_of_other_pairs_Å": {"Si–Si": 2.96, "Am–Am": 3.69}, "lowest_mixture_of_other_formulas": [{"formula": "AmSi3N5", "space_group": "P2_12_12_1", "share_of_atoms": 0.9, "formation_energy_eV_per_atom": -1.304, "structure_is_by_analogy": true}, {"formula": "AmN", "space_group": "Fm-3m", "share_of_atoms": 0.1, "formation_energy_eV_per_atom": -1.298, "structure_is_by_analogy": true}], "energy_above_that_mixture_meV_per_atom": -38}, "structure": {"cell": {"a": 10.038, "c": 4.864}, "sites": [["Am", "2a", 0, 0, 0], ["Am", "4c", 0.1797, 0.6797, 0.0063], ["Si", "4c", 0.3819, 0.8819, 0.06], ["Si", "8d", 0.0787, 0.2091, 0.547], ["N", "2b", 0.5, 0, 0.0864], ["N", "4c", 0.3462, 0.8462, 0.7127], ["N", "8d", 0.0744, 0.2292, 0.1958], ["N", "8d", 0.0796, 0.8213, 0.6638]], "relaxed_in": "r²SCAN", "before_relaxation": {"source": "a guess, made by putting other elements into another crystal's structure, with its cell estimated from like compounds, by learned potentials and a fit to DFT's volumes", "space_group": "P4bm", "cell": {"a": 10.017, "c": 4.851}, "sites": [["Am", "2a", 0, 0, 0], ["Am", "4c", 0.182, 0.682, 0.0127], ["Si", "4c", 0.3819, 0.8819, 0.0626], ["Si", "8d", 0.0792, 0.2088, 0.5507], ["N", "2b", 0.5, 0, 0.0905], ["N", "4c", 0.3472, 0.8472, 0.7151], ["N", "8d", 0.0767, 0.2271, 0.1965], ["N", "8d", 0.0797, 0.8199, 0.6676]]}}, "notes_on_the_results": {"notes": ["Through its 8 N, Am1 shares faces with 4 Am, edges with 4 Si, and corners with 8 Si. Through its 8 N, Am2 shares faces with 2 Am and 1 Si, edges with 4 Si, and corners with 5 Am and 6 Si. Through its 4 N, Si1 shares a face with 1 Am, edges with 2 Am, and corners with 2 Am and 5 Si (Si–N–Si 119 to 171°). Through its 4 N, Si2 shares edges with 2 Am, and corners with 4 Am and 5 Si (Si–N–Si 117 to 133°).", "The formation energy is relative to distorted double hcp Am (antiferromagnetic in r²SCAN, unlike the real metal), diamond Si and N₂ molecules.", "The relaxed crystal is itself among the listed phases, one built by analogy with a form of Sm₃Si₆N₁₁.", "The band gap is direct, at a point near k = (0.5, 0.5, 0.2). Both edges of the gap belong to the majority spin. The valence bands are as high at a point near k = (0.5, 0.5, 0.11), to within 0.01 eV. r²SCAN puts the filled 5f levels of americium too high and the empty ones too low, so the real gap may be much wider than r²SCAN's. Here k is in the reciprocal axes of the conventional cell."]}, "run_times": {"relaxation_and_ground_state": ["r²SCAN single point, 3 runs (40 atoms, 24 k-points, spin-polarised): from 2.8 min (light settings) to 4.9 min on 4 vCPUs (Intel Xeon), summing to 11 min.", "r²SCAN single point, 15 runs (spin-polarised): from 18 s (40 atoms, 32 k-points, light settings) to 4.4 min (80 atoms, 54 k-points) on 16 vCPUs, summing to 22 min.", "r²SCAN relaxation (40 atoms, 54 k-points, spin-polarised, 7 steps): 2.5 min on 16 vCPUs (AMD EPYC).", "r²SCAN single point with band energies, 3 runs (40 atoms, spin-polarised): from 1.8 min (108 k-points, bands at 49 k-points) to 5.9 min (108 k-points, bands at 13 k-points) on 16 vCPUs, summing to 10 min.", "r²SCAN+SOC single point with band energies, 2 runs (40 atoms, 24 k-points): 11 min (bands at 18 k-points) and 44 min (with a search for the band edges over many further k-points) on 16 vCPUs (Intel Xeon).", "Together these used 25 vCPU-hours."]}}